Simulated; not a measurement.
{"formula": "AlPO4", "space_group": "I-4", "property": "vacancy", "of": {"defect": "P vacancy", "charge": 0}, "method": {"name": "r²SCAN supercell, relaxed in a fixed cell", "program": "dft", "known_error": "In 25 pure metals the vacancy's energy was 0.3 eV from the measured one on average and up to 1.1 eV off, and five vacancies other than O's in compounds with a gap were 0.2 to 1.1 eV too low; no alloy or metallic compound was checked, and of magnetic compounds only two oxides, whose O vacancies were 0.3 and 0.9 eV too high."}, "notes": ["Only the neutral defect was calculated, though in a crystal with a gap a charged one may cost less.", "The remaining notes are on the crystal's structure and ground state.", "A real form can lie above another if it is made at high pressure or temperature. DFT can also misrank two forms, as r²SCAN puts rutile above anatase, and hcp Co above bcc.", "The gap in r²SCAN is typically 20 to 30% too narrow, by our tests."], "caution": "The crystal's structure or ground state is in some doubt; see the notes after the results.", "structure": {"cell": {"a": 5.003, "c": 7.388}, "sites": [["Al", "2a", 0, 0, 0], ["P", "2c", 0, 0.5, 0.25], ["O", "8g", 0.0995, 0.2696, 0.1323]], "relaxed_in": "r²SCAN", "starting_structure": "a calculated one from the Materials Project"}, "values": {"formation_energy_with_its_atom_put_in_its_element_eV": null, "element_as": null, "change_of_net_moment_muB": null}, "ground_state": {"method": "r²SCAN", "program": "dft", "energy_above_hull_meV_per_atom": 7, "magnetic_order": "none"}, "notes_on_the_results": {"notes": ["Its energy isn't settled. Of the 65 atoms over 5.0 Å away, it moves 11 by more than the 0.5 Å that is allowed. The largest such move is O's 1.28 Å, so the supercell may be too small for it, or the crystal unstable. In a supercell of 90 atoms that repeats every 11.2 Å, the calculation gave 13.38 eV for the vacancy, against black P (space group Cmce; measured enthalpies usually start from red P or else from white P, which lies higher). The cell's net moment changed by 1.00 μB. A lone vacancy's energy in this crystal may be very different, so nothing here counts as a value. A learned potential (PET-OMat) gave DFT its first guess. Five further starting structures for DFT had a new bond or two between the vacancy's anions, or one anion moved into the empty site. One of the second kind gave the lowest form.", "The remaining notes are on the crystal's structure and ground state.", "The crystal lies 7 meV per atom above another structure of this formula, a measured one (COD 9010367) in space group P3_121."]}, "run_times": {"this_property": ["The learned potential PET-OMat, relaxations of a supercell with a vacancy (89 atoms, 1 defect position): 4.8 min on 16 vCPUs (AMD EPYC).", "r²SCAN relaxation in a fixed cell, 15 runs (9 k-points): from 26 s (89 atoms, spin-polarised, 3 steps) to 4.8 min (89 atoms, spin-polarised, 34 steps) on 16 vCPUs (AMD EPYC), summing to 20 min.", "r²SCAN single point, 17 runs (89 atoms, spin-polarised): from 18 s (9 k-points) to 66 s (16 k-points) on 16 vCPUs (AMD EPYC), summing to 11 min.", "r²SCAN single point, 2 runs (6 atoms): 5 s (135 k-points) and 6 s (240 k-points) on 4 vCPUs (AMD EPYC).", "Together these used 9.6 vCPU-hours.", "Its runs, timed or not, include those on the perfect crystal, but not any shared ones behind its element's energy."]}}